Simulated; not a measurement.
{"formula": "Ti6IrZn", "space_group": "Pm-3", "property": "magnetic ordering temperature, exchange couplings and magnons", "method": {"name": "r²SCAN linear response, with a classical Monte Carlo", "program": "The DFT code and UppASD 6.0.2"}, "notes": ["The spins are turned slightly, with all the electrons free to relax, and the energy is mapped on E = −Σ J e·e over pairs of unit vectors, so a positive J favours parallel spins.", "The model leaves out anisotropy, which can hold a collinear order against a small gain.", "The Curie–Weiss temperature is much rougher than an ordering temperature, and can have the wrong sign where couplings compete.", "A coupling's neighbours are the number of such pairs that an atom of its first site has, on average.", "The values leave out spin–orbit coupling.", "The remaining notes are on the crystal's structure and ground state.", "r²SCAN can give a metal moments that are too large, or that the real one lacks, and can choose the wrong order."], "caution": "Some of these results are doubtful; see the notes after them.", "structure": {"cell": {"a": 5.029}, "sites": [["Ti", "6f", 0.2499, 0, 0.5], ["Ir", "1a", 0, 0, 0], ["Zn", "1b", 0.5, 0.5, 0.5]], "relaxed_in": "r²SCAN", "starting_structure": "a calculated one from the Open Quantum Materials Database"}, "values": {"curie_temperature_K": null, "mean_field_temperature_K": null, "curie_weiss_temperature_K": 194, "model_keeps_the_order": false, "magnon_bandwidth_meV": null, "mean_spins_with_what_they_induce_μB": {"Ti": 0.62}, "chief_couplings": [{"pair": "Ti–Ti", "distance_Å": 2.51, "neighbours": 1, "J_meV": 39.4}, {"pair": "Ti–Ti", "distance_Å": 2.51, "neighbours": 1, "J_meV": 9.4}, {"pair": "Ti–Ti", "distance_Å": 3.08, "neighbours": 8, "J_meV": -1.1}, {"pair": "Ti–Ti", "distance_Å": 4.7, "neighbours": 8, "J_meV": 1.7}, {"pair": "Ti–Ti", "distance_Å": 4.7, "neighbours": 8, "J_meV": 0.6}, {"pair": "Ti–Ti", "distance_Å": 5.03, "neighbours": 2, "J_meV": -2.5}, {"pair": "Ti–Ti", "distance_Å": 5.03, "neighbours": 4, "J_meV": 0.6}, {"pair": "Ti–Ti", "distance_Å": 5.62, "neighbours": 2, "J_meV": 1.3}, {"pair": "Ti–Ti", "distance_Å": 5.62, "neighbours": 4, "J_meV": -0.9}, {"pair": "Ti–Ti", "distance_Å": 5.62, "neighbours": 2, "J_meV": 0.4}, {"pair": "Ti–Ti", "distance_Å": 7.54, "neighbours": 1, "J_meV": -5.7}, {"pair": "Ti–Ti", "distance_Å": 7.54, "neighbours": 9, "J_meV": -0.3}]}, "ground_state": {"method": "r²SCAN", "program": "dft", "energy_above_hull_meV_per_atom": 16, "magnetic_order": "ferromagnetic", "kind_of_order_is_decided_in_this_method": false}, "notes_on_the_results": {"notes": ["In this calculation it is a metal.", "All of one atom's couplings add up to: Ti +50.1 meV. The model fades them out between 12 and 24 Å, and each sum is of the faded ones, though the chief couplings are given whole.", "Cooled in UppASD, the model ends in a spiral or canted state, 0.68 meV per spin below this order. That gain is 2.7% of the cooled state's energy. In that state the Ti–Ti pairs at 2.51 Å that are parallel in this order have a mean cosine of +0.25, and the Ti–Ti pairs at 4.70 Å that are parallel in this order have a mean cosine of +0.01.", "In a classical Monte Carlo (UppASD) the cooled state orders at 67 K, against 204 K in mean field. Since that state isn't the collinear order that was calculated, neither of its temperatures is given as a value. Couplings from small turns may not hold so far from the calculated order, so they suggest only that turning some spins would lower it. Moments this small change their size as they turn, which the model leaves out, so the temperatures may be wrong by a factor of two or more.", "The response is on a k-mesh of 686 points, with a smearing of 0.1 eV.", "A metal's distant couplings converge slowly. In our test on 142 metals of up to 16 atoms, by the force theorem, a k-mesh 1.5 times as fine, with the couplings faded out by 36 Å, changed the mean-field temperature by a median 1%. It changed those stiffnesses and magnon speeds that we would give as values by a median 3%, and one in ten by over 14%, and it reversed the order's stability against small turns in 9 of the metals.", "The remaining notes are on the crystal's structure and ground state.", "The magnetic order is undecided, since the lowest states are too close to rank with confidence."]}, "run_times": {"this_property": ["r²SCAN single point (8 atoms, 108 k-points, spin-polarised, light settings): 8 s on 4 vCPUs (AMD EPYC).", "r²SCAN single point with exchange couplings (8 atoms, 686 k-points, spin-polarised): 28 min on 8 vCPUs (Intel Xeon).", "UppASD, classical Heisenberg Monte Carlo temperature scan with the model's ground state (6 spins and 8,154 couplings per cell, supercells of some thousands of spins): 16 min on 4 vCPUs (AMD EPYC).", "Together these used 4.8 vCPU-hours."]}}